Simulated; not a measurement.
{"formula": "Ga2TeS2", "space_group": "Cc", "property": "point defect", "of": {"defect": "S on Ga's site", "site": ["Ga", "4a", 0, 0.0707, 0]}, "method": {"name": "HSE06 supercell at one k-point, with the atoms held where r²SCAN+rVV10 left them after a search in PBEsol, and corrected for its size", "program": "VASP 6.6.1, with our DFT code for the band gap and the permittivities, and pydefect 0.10.1 for the correction"}, "notes": ["Charges from +3 to −3 were calculated, in a supercell of 50 atoms whose images lie 10.5 Å apart. There, at one mean-value k-point, away from Γ, VASP relaxed 28 defect structures with PBEsol, and then, with r²SCAN+rVV10, the best at each charge that the defect held. A relaxation stops, often at its first step in the second functional, once it is predicted to gain under 4 meV more in the first or 8 meV in the second, and that gain is counted. One that runs out of steps may have up to 50 meV left. The size correction (after Kumagai and Oba) uses a static permittivity of 9.4 to 14.1 by axis. Of two sites it is on the one that is lowest at a charge of +3, by 1.02 eV in PBEsol. Its other charges were started only there, and on another site its levels may differ.", "Only the nearest neighbours are listed, so longer bonds may be left out.", "The remaining notes are on the crystal's structure and ground state.", "The gap in r²SCAN+rVV10 is typically 20 to 30% too narrow, by our tests.", "With spin–orbit coupling a gap in r²SCAN+rVV10 is usually too narrow, so it needn't be nearer the real one than the gap without."], "caution": "Some of these results are doubtful; see the notes after them.", "structure": {"cell": {"a": 11.956, "b": 6.483, "c": 7.385, "beta": 119.77}, "sites": [["Ga", "4a", 0, 0.0707, 0], ["Ga", "4a", 0.1481, 0.4065, 0.4809], ["Te", "4a", 0.3529, 0.3598, 0.0979], ["S", "4a", 0.0313, 0.4126, 0.1149], ["S", "4a", 0.1877, 0.0886, 0.6061]], "relaxed_in": "r²SCAN+rVV10", "starting_structure": "a calculated one from the Open Quantum Materials Database"}, "values": {"host_band_gap_eV": 2.53, "stable_charges": [1, 0, -1, -3], "further_charges_may_be_stable": true, "transition_levels": [{"charges": "+1/0", "above_valence_band_eV": 0.78, "below_conduction_band_eV": 1.75}, {"charges": "0/-1", "above_valence_band_eV": 1.14, "below_conduction_band_eV": 1.39}, {"charges": "-1/-3", "above_valence_band_eV": 1.91, "below_conduction_band_eV": 0.62}]}, "ground_state": {"method": "r²SCAN+rVV10", "program": "our DFT code", "energy_above_hull_meV_per_atom": 58, "magnetic_order": "none"}, "notes_on_the_results": {"notes": ["VASP then ran HSE06 on seven of the defect's structures and on the perfect cell, with the atoms held. Those are the states that were stable in r²SCAN or might become so, and the hybrid hasn't tested any other charge. The valence-band top is the perfect cell's highest level, moved by r²SCAN's step from its k-point to the true top, and the gap of 2.5 eV is HSE06's by our DFT code. These values leave out spin–orbit coupling, which narrows the ground state's gap by 0.11 eV.", "A carrier is widely spread in the hybrid. In so small a cell its exchange with itself and the size correction then make its level too deep, so that isn't settled.", "A charge of +2 isn't counted, since its last carriers are probably the band's own, which only so small a cell holds near the defect.", "As the Fermi level rises through the gap, the defect's charge seems to go from +2 to +1, then 0, then −1, then −3. (+2/+1) isn't settled, and came out 0.03 eV above the valence-band top and 2.50 eV below the conduction-band bottom. (+1/0) lies 0.78 eV above the valence-band top and 1.75 eV below the conduction-band bottom. (0/−1) lies 1.14 eV above the valence-band top and 1.39 eV below the conduction-band bottom. (−1/−3) lies 1.91 eV above the valence-band top and 0.62 eV below the conduction-band bottom. It takes more than one electron at once, but there the charge −2 lies 0.01 eV higher, so near that a negative U isn't shown.", "Counting from the valence-band top, the study from r²SCAN+rVV10's energies, in the same gap, has (+1/0) at 0.72 eV; (0/−1) at 1.06 eV; (−1/−2) at 1.86 eV; (−2/−3) at 1.94 eV.", "At a charge of +2, with one unpaired electron and 41% of the atoms' spin on one S, it has 1 S at 2.01 Å and 1 Te at 2.52 Å, where Ga had 2 S at 2.23 to 2.34 Å and 2 Te at 2.60 to 2.63 Å (of which 1 Te is now 2.88 Å away and 1 S is now 3.05 Å away), and lies 0.4 Å off the site, and one S and one Te have formed a bond of 2.75 Å. At a charge of +1, it has 1 S at 2.01 Å and 2 Te at 2.55 to 2.71 Å, where Ga had 2 S at 2.23 to 2.34 Å and 2 Te at 2.60 to 2.63 Å (of which 1 S is now 3.04 Å away), and lies 0.4 Å off the site. At a charge of 0, with one unpaired electron and 65% of the atoms' spin on two Te, it has 1 S at 2.03 Å and 2 Te at 2.57 to 2.70 Å, where Ga had 2 S at 2.23 to 2.34 Å and 2 Te at 2.60 to 2.63 Å (of which 1 S is now 3.59 Å away), and lies 1.2 Å off the site. At a charge of −1, it has 1 S at 2.06 Å and 2 Te at 2.69 to 2.83 Å, where Ga had 2 S at 2.23 to 2.34 Å and 2 Te at 2.60 to 2.63 Å (of which 1 S is now 3.29 Å away), and lies 0.9 Å off the site. At a charge of −3, it has 1 S at 2.06 Å and 1 Ga at 2.28 Å, where Ga had 2 S at 2.23 to 2.34 Å and 2 Te at 2.60 to 2.63 Å (of which 2 Te are now 3.20 to 3.48 Å away and 1 S is now 3.18 Å away), and lies 1.4 Å off the site, and one S atom has moved 1.0 Å away from the defect's site.", "At a charge of +2 a carrier has a wide orbital, which in so small a cell gains up to 0.11 eV too much by exchange with itself, so it may be bound that much less.", "That near the valence-band top, and at so high a charge, (+2/+1) may not lie in the gap at all, given the error of the correction for the cell's size.", "HSE06 often makes so wide a gap too narrow, by a few tenths of an eV or, in the widest, by over 2 eV, so levels may lie further from one edge or both than is given, and one just inside the true gap may be missed.", "The remaining notes are on the crystal's structure and ground state.", "The crystal lies 58 meV per atom above another structure of this formula, one from the Materials Project in space group I4_1md."], "on_the_method": {"known_error": "This sort of defect wasn't checked systematically, but donors' levels deeper than 0.1 eV were 0.3 eV from measured ones on average, and anion vacancies' 0.5 eV."}}, "run_times": {"this_property": ["Our DFT code, r²SCAN single point, 2 runs (10 atoms): 8 s (36 k-points) and 23 s (180 k-points) on 4 vCPUs (AMD EPYC).", "Our DFT code, r²SCAN single point with band energies (10 atoms, 36 k-points, bands at 90 k-points): 10 s on 16 vCPUs (AMD EPYC).", "Our DFT code, r²SCAN single point with band energies, 3 runs (10 atoms): from 8 s (36 k-points, bands at 5 k-points) to 23 s (100 k-points, bands at 4 k-points) on 4 vCPUs, summing to 42 s.", "Our DFT code, HSE06 single point with band energies (10 atoms, 36 k-points, bands at 1 k-point): 84 s on 16 vCPUs (Intel Xeon).", "Our DFT code, r²SCAN DFPT Γ-point phonons, permittivity and Born charges with their ground state (10 atoms, 60 k-points, further k-points of its own for the field's response): 44 s on 16 vCPUs (AMD EPYC).", "pydefect, finite-size charge corrections, 43 runs: 2 to 5 s each on 4 vCPUs, summing to 1.8 min.", "Its runs, timed or not, include those on the perfect crystal, and the semilocal search for the defect's structures."]}}